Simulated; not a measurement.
{"formula": "Ag2HgGeSe2S2", "space_group": "Fmm2", "property": "second-order optical susceptibility", "method": {"name": "r²SCAN perturbation theory to third order, for the electrons at low frequency with the ions held, on the structure from r²SCAN+rVV10", "program": "The DFT code, with our own scripts for the figures over directions", "known_error": "The error of these figures isn't known, since our tests against measurement counted no such run."}, "notes": ["The response has local fields but no excitons, and keeps r²SCAN's own gap, which is about 0.2 eV on its k-mesh, though a mesh can miss the band edges.", "A direction in square brackets is a lattice vector's.", "The values leave out spin–orbit coupling.", "The remaining notes are on the crystal's structure and ground state.", "The ground state's two gaps alone don't show whether spin–orbit coupling has inverted the bands.", "r²SCAN+rVV10 puts Cu's and Ag's filled d levels too high, so such a compound's gap is typically 0.6 to 1.1 eV too narrow, and can close."], "caution": "Some of these results are doubtful; see the notes after them.", "values": {"powder_d_pm_per_V": null, "largest_d_with_pump_and_harmonic_polarised_alike_pm_per_V": null}, "structure": {"cell": {"a": 8.003, "b": 8.258, "c": 11.81}, "sites": [["Ag", "8b", 0.25, 0.25, 0], ["Hg", "4a", 0, 0, 0.2383], ["Ge", "4a", 0, 0, 0.7311], ["Se", "8c", 0, 0.2259, 0.855], ["S", "8d", 0.2241, 0, 0.6176]], "relaxed_in": "r²SCAN+rVV10", "starting_structure": "a calculated one from the Open Quantum Materials Database"}, "ground_state": {"method": "r²SCAN+rVV10", "program": "dft", "energy_above_hull_meV_per_atom": 28, "magnetic_order": "none"}, "notes_on_the_results": {"notes": ["This run failed a check, so its figures are only in these notes, as calculated, and aren't given as values. In r²SCAN+rVV10 the gap is only 0.20 eV, which is too small for us to rely on a response of third order. In r²SCAN+rVV10 the least direct gap is only 0.20 eV, which is too small for us to rely on a response of third order.", "d = χ⁽²⁾/2 in pm/V, with x, y and z along a, b and c: d₃₁ = −110, d₃₂ = +67.2, d₃₃ = −11.6, and symmetry gives the rest.", "Kurtz and Perry's root mean square over orientations, as for a powder, is 78.3 pm/V. With the pump and its harmonic polarised alike, d reaches 129 pm/V, along [201].", "The electrons' refractive index at low frequency is 3.100 for light polarised along a, 3.263 along b and 3.009 along c. Miller's ratio, the powder's d over the cube of the mean susceptibility of 8.77, is 0.116 pm/V. The run bounds its own numerical error at 0.35 pm/V in an entry of d.", "A polar vibration, at 8i cm⁻¹, is too near zero to tell whether the crystal would distort."]}, "run_times": {"this_property": ["r²SCAN DFPT Raman tensors and χ⁽²⁾ with their ground state (8 atoms, 4×4×4 k-mesh, 8×8×8 k-mesh for the density and further k-points of its own for the field's response): 15 min on 16 vCPUs (AMD EPYC)."]}}